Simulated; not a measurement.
{"formula": "Hg3SeS2", "space_group": "Cmc2_1", "property": "surface energy and work function", "of": {"face": "(1 1 0)", "terminations": ["Hg2S2, with Hg2SeS at 2.09 Å beneath it as cut", "Hg2SeS, with Hg2SeS at 2.15 Å beneath it as cut"]}, "method": {"name": "r²SCAN+rVV10 on a slab", "program": "dft", "known_error": "In our r²SCAN tests, work functions were 0.2 eV too low on average and up to 0.7 (37 faces of 16 crystals), and five elements' mean surface energies within 21% of measurement; compounds' are untested."}, "notes": ["The surface stress is rough: in our test on one face of a metal, it went from 0.8 to 1.9 N/m with the mesh and the thickness.", "The cut breaks 5.9 Hg–S (2.55 Å) and 2.0 Hg–Se (2.66 Å) bonds per nm², for the two new faces together.", "The slab's two sides differ, so its energy and stress are their means, and any pair of numbers is in the order of the terminations.", "The slab is bare and stoichiometric. A learned potential (PET-OMat) chose its cut and starting positions, from which r²SCAN+rVV10 relaxed it, with its middle held. A reconstruction may have been missed, and no other thickness was tried.", "The values leave out spin–orbit coupling."], "caution": "Some of these results are doubtful; see the notes after them.", "values": {"mean_surface_energy_J_per_m2": 0.27, "work_function_eV": null, "mean_tensile_surface_stress_averaged_over_directions_N_per_m": 0.0, "outer_atoms_move_out_from_slab_middle_A": [{"Hg": -0.2, "S": -0.02}, {"Hg": -0.22, "S": -0.04, "Se": 0.02}]}, "structure": {"cell": {"a": 12.68, "b": 7.314, "c": 6.909}, "sites": [["Hg", "4a", 0, 0.1765, 0], ["Hg", "8b", 0.1714, 0.338, 0.4805], ["Se", "4a", 0, 0.1703, 0.613], ["S", "8b", 0.1686, 0.3351, 0.1106]], "relaxed_in": "r²SCAN+rVV10", "starting_structure": "a calculated one from the Alexandria database", "slab": {"atoms": 24, "thickness_A": 12.7, "surface_cell": {"a": 6.91, "b": 7.32, "gamma": 90.0}}}, "ground_state": {"method": "r²SCAN+rVV10", "program": "dft", "energy_above_hull_meV_per_atom": 40, "magnetic_order": "none"}, "notes_on_the_results": {"notes": ["The crystal has next to no gap, but the slab has one of 1.10 eV, and its Fermi level is taken at the middle of that. So its levels are unreliable, and aren't given as values.", "Relaxing moves Hg atoms by up to 1.5 Å, so the values are of a face that has rearranged, and may no longer end as it was cut.", "The atoms of so soft a crystal can stay where the learned potential left them, with forces under the limit, so the outer atoms' moves are unsure.", "Another cut of this face, which the learned potential puts about as low or lower, wasn't calculated to the end or failed a check.", "The remaining notes are on the crystal's structure and ground state.", "The ground state's bands, in r²SCAN+rVV10, touch or overlap only slightly, and that functional can close a real gap."]}, "run_times": {"this_property": ["The learned potential PET-OMat, first guess at the structure, which DFT may not use (12 atoms): 20 s on 4 vCPUs (AMD EPYC).", "The learned potential PET-OMat, screening and relaxations of candidate slabs, 3 runs (at most 112 atoms): from 87 s (1 face) to 3.7 min (12 faces) on 16 vCPUs, summing to 7.0 min.", "r²SCAN+rVV10 relaxation in a fixed cell, 4 runs (24 atoms, cell with vacuum): from 42 s (30 k-points, 7 steps) to 2.0 min (25 k-points, 6 steps) on 16 vCPUs (Intel Xeon), summing to 5.7 min.", "r²SCAN+rVV10 single point, 7 runs: from 29 s (12 atoms, 640 k-points) to 2.0 min (24 atoms, 64 k-points, cell with vacuum) on 16 vCPUs (Intel Xeon), summing to 8.1 min.", "r²SCAN+rVV10 single point with band energies (24 atoms, 64 k-points, bands at 20 k-points, cell with vacuum): 1.9 min on 16 vCPUs (Intel Xeon).", "Together these used 6.0 vCPU-hours.", "These runs were for 4 cuts of its faces together."]}}